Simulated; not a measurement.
{"formula": "ThGeTe", "space_group": "I4/mmm", "property": "Bader charges", "method": {"name": "r²SCAN+rVV10, with Bader's analysis of the density", "program": "our DFT code", "known_error": "In our tests on over 100 crystals, our DFT code's and VASP's mean charges of an element differed by 0.01 e in the median, and by about 0.3 e at most, in perchlorates, where our DFT code's match a calculation with all the electrons."}, "notes": ["A Bader charge is not an oxidation state: in a salt it's usually smaller, and in an alloy it also counts how the atoms share the space.", "Our own script averages the atoms' charges, and gives any maximum of the density on a bond between two like atoms of a non-metal or metalloid to those atoms.", "Electrons between the atoms, as in an electride, count as an atom's unless the density has a maximum there.", "The values leave out spin–orbit coupling.", "The remaining notes are on the crystal's structure and ground state.", "A real form can lie above another if it is made at high pressure or temperature. DFT can also misrank two forms, as r²SCAN puts rutile above anatase, and hcp Co above bcc."], "caution": "The crystal's structure or ground state is in some doubt; see the notes after the results.", "values": {"mean_charges_e": {"Th": 1.84, "Ge": -0.79, "Te": -1.05}, "mean_basin_volumes_Å3": {"Th": 22.6, "Ge": 24.5, "Te": 34.1}}, "structure": {"cell": {"a": 4.217, "c": 18.27}, "sites": [["Th", "4e", 0, 0, 0.1227], ["Ge", "4c", 0, 0.5, 0], ["Te", "4e", 0, 0, 0.3111]], "relaxed_in": "r²SCAN+rVV10", "starting_structure": "a calculated one from the Materials Project"}, "ground_state": {"method": "r²SCAN+rVV10", "program": "our DFT code", "energy_above_hull_meV_per_atom": 9, "magnetic_order": "none"}, "notes_on_the_results": {"notes": ["The remaining notes are on the crystal's structure and ground state.", "The crystal lies 9 meV per atom above another structure of this formula, one from our own calculations in space group Imm2."]}, "run_times": {"this_property": ["Our DFT code, r²SCAN+rVV10 single point with Bader charges (6 atoms, 576 k-points): 22 s on 4 vCPUs (AMD EPYC)."]}}